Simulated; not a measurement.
{"material": "amorphous Ca₀.₅Si₀.₅O₀.₉₁N₀.₃₉ on GaN", "family": "amorphous insulators on GaN and silicon carbide", "design": {"channel": "GaN", "host": "Si", "guest": "Ca", "share": 0.5, "nitrogen": 0.3}, "what": "one periodic stack of amorphous Ca₀.₅Si₀.₅O₀.₉₁N₀.₃₉ and GaN(0001), with two interfaces", "formula": "Ca27Ga120H18N144O54Si27", "method": "Quenched from the melt with the learned potential PET-MAD, and partly relaxed in r²SCAN with the channel's inner planes held. The barriers use this stack's line-up, HSE06 edges for the channel, and dielectric-dependent PBE0 edges for the vibrating glass. The channel is two mirrored halves, whose backs are capped with hydrogen and face each other across a gap.", "check_against_measurements": {"summary": "Barriers for holes were compared with 18 photoemission values from three groups, mostly of simple oxides on GaN. A change of insulator within one group's values was 0.63 eV off, against 1.03 eV for predicting no change, but among the metal oxides alone it was hardly better than predicting no change. Barriers for electrons failed the same check (1.6 eV off, no better than no change), and oxynitrides, the interface's own dipole and the other properties are unchecked.", "properties": {"barrier for holes": {"bar": "missed, with an error in a change of 0.63 eV, where 0.5 was allowed and predicting no change gives 1.03", "least_change_taken_as_resolved": "0.65 eV"}}, "failed": {"barrier for electrons": "an error in a change of 1.63 eV, against a bar of 0.50 and 1.60 for predicting no change"}}, "known_limit": "Against 12 measured cases on GaN and SiC, ten of this method's conduction edges were within about 0.8 eV, as often high as low. MgO's was about 3 eV too low, and that of an oxide of Al and Ti 1.5 eV too high. So a change in the barrier for electrons between insulators was no better than predicting none.", "caveats": ["By our own rule, a cell is partly crystallised if its cations' strongest Bragg peak is over half a perfect crystal's. Glassy ones have 0.15 to 0.4 of it, and some lie between.", "The hybrid's gaps of these glasses can miss those of real films by about 2 eV either way. Silica's is 9.9 eV against a measured 8.9 (Afanas'ev and Stesmans, 2000), and MgO's barriers on GaN are 2.3 eV for holes and 0.1 for electrons, against a measured 1.2 and 2.8 (Supardan and colleagues, 2019)."], "against_photoemission": "This very pair wasn't compared. In the check's SiO₂ on GaN, the barrier for holes is within 0.1 eV of the median of 2 series of measurements (whose values span 1.2 eV). Nitrogen moves the valence edge, and this design may miss by another amount.", "quench_ps": 13.8, "partly_crystallised": false, "strongest_bragg_peak_of_the_cations": 0.193, "barriers_ev": {"electrons": 1.709, "holes": 0.528}, "r2scan_gap_at_one_k_point_ev": 1.572, "largest_force_left_ev_angstrom": 0.117, "structure_from_learned_potential": {"lattice_angstrom": [[9.567, 5.524, 0.0], [-9.567, 5.524, 0.0], [0.0, 0.0, 47.928]], "sites_fractional": [["Ga", 0.007, 0.5, 0.5838], ["Ga", 0.1684, 0.8423, 0.5883], ["Ga", 0.0062, 0.0039, 0.5854], ["Ga", 0.1742, 0.3337, 0.5827], ["Ga", 0.3465, 0.6719, 0.5851], ["Ga", 0.3448, 0.1685, 0.5871], ["Ga", 0.5198, 0.505, 0.5893], ["Ga", 0.6737, 0.8382, 0.5822], ["Ga", 0.5034, 0.0002, 0.5855], ["Ga", 0.6764, 0.3335, 0.5885], ["Ga", 0.8357, 0.6674, 0.5786], ["Ga", 0.8395, 0.1654, 0.5871], ["N", 0.1724, 0.6724, 0.5739], ["N", 0.336, 0.9977, 0.5722], ["N", 0.1764, 0.1664, 0.5718], ["N", 0.3446, 0.5014, 0.573], ["N", 0.5069, 0.8381, 0.57], ["N", 0.5127, 0.3363, 0.5731], ["N", 0.6724, 0.6709, 0.5704], ["N", 0.842, 0.0053, 0.5713], ["N", 0.6736, 0.1682, 0.5737], ["N", 0.838, 0.5004, 0.5725], ["N", 0.0026, 0.8359, 0.5717], ["N", 0.0044, 0.333, 0.5713], ["Ga", 0.1683, 0.6687, 0.5321], ["Ga", 0.3337, 0.9998, 0.5317], ["Ga", 0.1688, 0.1665, 0.5313], ["Ga", 0.3358, 0.5006, 0.5319], ["Ga", 0.5002, 0.8343, 0.5304], ["Ga", 0.5016, 0.3338, 0.5324], ["Ga", 0.6649, 0.6662, 0.53], ["Ga", 0.8349, 0.0016, 0.531], ["Ga", 0.6675, 0.1668, 0.5321], ["Ga", 0.8328, 0.4977, 0.5306], ["Ga", 0.0023, 0.8355, 0.5305], ["Ga", 0.0001, 0.3324, 0.5309], ["N", 0.0, 0.5, 0.5179], ["N", 0.1667, 0.8333, 0.5179], ["N", 0.0, 0.0, 0.5179], ["N", 0.1667, 0.3333, 0.5179], ["N", 0.3333, 0.6667, 0.5179], ["N", 0.3333, 0.1667, 0.5179], ["N", 0.5, 0.5, 0.5179], ["N", 0.6667, 0.8333, 0.5179], ["N", 0.5, 0.0, 0.5179], ["N", 0.6667, 0.3333, 0.5179], ["N", 0.8333, 0.6667, 0.5179], ["N", 0.8333, 0.1667, 0.5179], ["Ga", 0.0, 0.5, 0.477], ["Ga", 0.1667, 0.8333, 0.477], ["Ga", 0.0, 0.0, 0.477], ["Ga", 0.1667, 0.3333, 0.477], ["Ga", 0.3333, 0.6667, 0.477], ["Ga", 0.3333, 0.1667, 0.477], ["Ga", 0.5, 0.5, 0.477], ["Ga", 0.6667, 0.8333, 0.477], ["Ga", 0.5, 0.0, 0.477], ["Ga", 0.6667, 0.3333, 0.477], ["Ga", 0.8333, 0.6667, 0.477], ["Ga", 0.8333, 0.1667, 0.477], ["N", 0.1667, 0.6667, 0.4637], ["N", 0.3333, 1.0, 0.4637], ["N", 0.1667, 0.1667, 0.4637], ["N", 0.3333, 0.5, 0.4637], ["N", 0.5, 0.8333, 0.4637], ["N", 0.5, 0.3333, 0.4637], ["N", 0.6667, 0.6667, 0.4637], ["N", 0.8333, 1.0, 0.4637], ["N", 0.6667, 0.1667, 0.4637], ["N", 0.8333, 0.5, 0.4637], ["N", 0.0, 0.8333, 0.4637], ["N", 1.0, 0.3333, 0.4637], ["Ga", 0.1667, 0.6667, 0.4228], ["Ga", 0.3333, 1.0, 0.4228], ["Ga", 0.1667, 0.1667, 0.4228], ["Ga", 0.3333, 0.5, 0.4228], ["Ga", 0.5, 0.8333, 0.4228], ["Ga", 0.5, 0.3333, 0.4228], ["Ga", 0.6667, 0.6667, 0.4228], ["Ga", 0.8333, 1.0, 0.4228], ["Ga", 0.6667, 0.1667, 0.4228], ["Ga", 0.8333, 0.5, 0.4228], ["Ga", 0.0, 0.8333, 0.4228], ["Ga", 1.0, 0.3333, 0.4228], ["N", 0.0, 0.5, 0.4095], ["N", 0.1667, 0.8333, 0.4095], ["N", 0.0, 0.0, 0.4095], ["N", 0.1667, 0.3333, 0.4095], ["N", 0.3333, 0.6667, 0.4095], ["N", 0.3333, 0.1667, 0.4095], ["N", 0.5, 0.5, 0.4095], ["N", 0.6667, 0.8333, 0.4095], ["N", 0.5, 0.0, 0.4095], ["N", 0.6667, 0.3333, 0.4095], ["N", 0.8333, 0.6667, 0.4095], ["N", 0.8333, 0.1667, 0.4095], ["Ga", 0.0, 0.5, 0.3687], ["Ga", 0.1667, 0.8333, 0.3687], ["Ga", 0.0, 0.0, 0.3687], ["Ga", 0.1667, 0.3333, 0.3687], ["Ga", 0.3333, 0.6667, 0.3687], ["Ga", 0.3333, 0.1667, 0.3687], ["Ga", 0.5, 0.5, 0.3687], ["Ga", 0.6667, 0.8333, 0.3687], ["Ga", 0.5, 0.0, 0.3687], ["Ga", 0.6667, 0.3333, 0.3687], ["Ga", 0.8333, 0.6667, 0.3687], ["Ga", 0.8333, 0.1667, 0.3687], ["N", 0.1667, 0.6667, 0.3553], ["N", 0.3333, 1.0, 0.3553], ["N", 0.1667, 0.1667, 0.3553], ["N", 0.3333, 0.5, 0.3553], ["N", 0.5, 0.8333, 0.3553], ["N", 0.5, 0.3333, 0.3553], ["N", 0.6667, 0.6667, 0.3553], ["N", 0.8333, 1.0, 0.3553], ["N", 0.6667, 0.1667, 0.3553], ["N", 0.8333, 0.5, 0.3553], ["N", 0.0, 0.8333, 0.3553], ["N", 1.0, 0.3333, 0.3553], ["H", 0.3333, 1.0, 0.334], ["H", 0.1667, 0.1667, 0.334], ["H", 0.3333, 0.5, 0.334], ["H", 0.5, 0.8333, 0.334], ["H", 0.6667, 0.6667, 0.334], ["H", 0.6667, 0.1667, 0.334], ["H", 0.8333, 0.5, 0.334], ["H", 0.0, 0.8333, 0.334], ["H", 1.0, 0.3333, 0.334], ["Ga", 0.9892, 0.4919, 0.9991], ["Ga", 0.1623, 0.8313, 0.9998], ["Ga", 0.9993, 0.997, 0.0003], ["Ga", 0.1644, 0.331, 0.0019], ["Ga", 0.3315, 0.6692, 0.0008], ["Ga", 0.3286, 0.1646, 0.9999], ["Ga", 0.4941, 0.5029, 0.9972], ["Ga", 0.6681, 0.8368, 0.9991], ["Ga", 0.5, 0.0032, 0.9988], ["Ga", 0.6614, 0.3303, 0.0029], ["Ga", 0.8243, 0.6604, 0.0004], ["Ga", 0.8371, 0.1656, 0.0017], ["N", 0.1605, 0.6632, 0.0121], ["N", 0.3316, 0.9977, 0.0134], ["N", 0.166, 0.1648, 0.0148], ["N", 0.3309, 0.5012, 0.0131], ["N", 0.5003, 0.8371, 0.0124], ["N", 0.4949, 0.3362, 0.0122], ["N", 0.6592, 0.6658, 0.0124], ["N", 0.8332, 0.9972, 0.0142], ["N", 0.6683, 0.1661, 0.0135], ["N", 0.827, 0.4969, 0.015], ["N", 0.9933, 0.827, 0.0131], ["N", 0.9994, 0.3338, 0.0145], ["Ga", 0.1654, 0.6661, 0.0536], ["Ga", 0.3333, 0.9996, 0.054], ["Ga", 0.1667, 0.1662, 0.0547], ["Ga", 0.3336, 0.5001, 0.054], ["Ga", 0.5007, 0.8346, 0.0537], ["Ga", 0.4986, 0.3342, 0.0538], ["Ga", 0.6653, 0.6664, 0.0536], ["Ga", 0.8336, 0.9992, 0.0545], ["Ga", 0.667, 0.1661, 0.0544], ["Ga", 0.8333, 0.5001, 0.0548], ["Ga", 0.9991, 0.8326, 0.054], ["Ga", 0.0001, 0.3339, 0.0546], ["N", 0.0, 0.5, 0.0675], ["N", 0.1667, 0.8333, 0.0675], ["N", 0.0, 0.0, 0.0675], ["N", 0.1667, 0.3333, 0.0675], ["N", 0.3333, 0.6667, 0.0675], ["N", 0.3333, 0.1667, 0.0675], ["N", 0.5, 0.5, 0.0675], ["N", 0.6667, 0.8333, 0.0675], ["N", 0.5, 0.0, 0.0675], ["N", 0.6667, 0.3333, 0.0675], ["N", 0.8333, 0.6667, 0.0675], ["N", 0.8333, 0.1667, 0.0675], ["Ga", 0.0, 0.5, 0.1084], ["Ga", 0.1667, 0.8333, 0.1084], ["Ga", 0.0, 0.0, 0.1084], ["Ga", 0.1667, 0.3333, 0.1084], ["Ga", 0.3333, 0.6667, 0.1084], ["Ga", 0.3333, 0.1667, 0.1084], ["Ga", 0.5, 0.5, 0.1084], ["Ga", 0.6667, 0.8333, 0.1084], ["Ga", 0.5, 0.0, 0.1084], ["Ga", 0.6667, 0.3333, 0.1084], ["Ga", 0.8333, 0.6667, 0.1084], ["Ga", 0.8333, 0.1667, 0.1084], ["N", 0.1667, 0.6667, 0.1217], ["N", 0.3333, 1.0, 0.1217], ["N", 0.1667, 0.1667, 0.1217], ["N", 0.3333, 0.5, 0.1217], ["N", 0.5, 0.8333, 0.1217], ["N", 0.5, 0.3333, 0.1217], ["N", 0.6667, 0.6667, 0.1217], ["N", 0.8333, 1.0, 0.1217], ["N", 0.6667, 0.1667, 0.1217], ["N", 0.8333, 0.5, 0.1217], ["N", 0.0, 0.8333, 0.1217], ["N", 1.0, 0.3333, 0.1217], ["Ga", 0.1667, 0.6667, 0.1626], ["Ga", 0.3333, 1.0, 0.1626], ["Ga", 0.1667, 0.1667, 0.1626], ["Ga", 0.3333, 0.5, 0.1626], ["Ga", 0.5, 0.8333, 0.1626], ["Ga", 0.5, 0.3333, 0.1626], ["Ga", 0.6667, 0.6667, 0.1626], ["Ga", 0.8333, 1.0, 0.1626], ["Ga", 0.6667, 0.1667, 0.1626], ["Ga", 0.8333, 0.5, 0.1626], ["Ga", 0.0, 0.8333, 0.1626], ["Ga", 1.0, 0.3333, 0.1626], ["N", 0.0, 0.5, 0.1759], ["N", 0.1667, 0.8333, 0.1759], ["N", 0.0, 0.0, 0.1759], ["N", 0.1667, 0.3333, 0.1759], ["N", 0.3333, 0.6667, 0.1759], ["N", 0.3333, 0.1667, 0.1759], ["N", 0.5, 0.5, 0.1759], ["N", 0.6667, 0.8333, 0.1759], ["N", 0.5, 0.0, 0.1759], ["N", 0.6667, 0.3333, 0.1759], ["N", 0.8333, 0.6667, 0.1759], ["N", 0.8333, 0.1667, 0.1759], ["Ga", 0.0, 0.5, 0.2168], ["Ga", 0.1667, 0.8333, 0.2168], ["Ga", 0.0, 0.0, 0.2168], ["Ga", 0.1667, 0.3333, 0.2168], ["Ga", 0.3333, 0.6667, 0.2168], ["Ga", 0.3333, 0.1667, 0.2168], ["Ga", 0.5, 0.5, 0.2168], ["Ga", 0.6667, 0.8333, 0.2168], ["Ga", 0.5, 0.0, 0.2168], ["Ga", 0.6667, 0.3333, 0.2168], ["Ga", 0.8333, 0.6667, 0.2168], ["Ga", 0.8333, 0.1667, 0.2168], ["N", 0.1667, 0.6667, 0.2301], ["N", 0.3333, 1.0, 0.2301], ["N", 0.1667, 0.1667, 0.2301], ["N", 0.3333, 0.5, 0.2301], ["N", 0.5, 0.8333, 0.2301], ["N", 0.5, 0.3333, 0.2301], ["N", 0.6667, 0.6667, 0.2301], ["N", 0.8333, 1.0, 0.2301], ["N", 0.6667, 0.1667, 0.2301], ["N", 0.8333, 0.5, 0.2301], ["N", 0.0, 0.8333, 0.2301], ["N", 1.0, 0.3333, 0.2301], ["H", 0.3333, 1.0, 0.2514], ["H", 0.1667, 0.1667, 0.2514], ["H", 0.3333, 0.5, 0.2514], ["H", 0.5, 0.8333, 0.2514], ["H", 0.6667, 0.6667, 0.2514], ["H", 0.6667, 0.1667, 0.2514], ["H", 0.8333, 0.5, 0.2514], ["H", 0.0, 0.8333, 0.2514], ["H", 1.0, 0.3333, 0.2514], ["Si", 0.575, 0.2062, 0.8813], ["O", 0.824, 0.4654, 0.7199], ["O", 0.5984, 0.9911, 0.7673], ["O", 0.3586, 0.0364, 0.7395], ["Ca", 0.3496, 0.8331, 0.764], ["O", 0.9977, 0.4841, 0.623], ["Ca", 0.8671, 0.5578, 0.6671], ["O", 0.6203, 0.1071, 0.719], ["N", 0.5064, 0.2714, 0.8572], ["Si", 0.8707, 0.9843, 0.7532], ["Ca", 0.2378, 0.1272, 0.7647], ["Si", 0.6782, 0.4663, 0.7181], ["Si", 0.1931, 0.1843, 0.6827], ["O", 0.3818, 0.1571, 0.6231], ["Si", 0.3949, 0.6009, 0.9414], ["O", 0.7947, 0.4841, 0.9187], ["N", 0.7552, 0.2871, 0.8818], ["O", 0.3382, 0.6789, 0.9619], ["Si", 0.1679, 0.9964, 0.9493], ["Ca", 0.2808, 0.0139, 0.8778], ["Si", 0.6169, 0.9616, 0.7332], ["O", 0.5058, 0.0424, 0.8688], ["N", 0.8778, 0.1871, 0.6277], ["N", 0.5691, 0.8457, 0.6685], ["N", 0.0343, 0.0225, 0.9613], ["O", 0.4095, 0.4416, 0.8388], ["Si", 0.1075, 0.6578, 0.8599], ["O", 0.7847, 0.8034, 0.9122], ["Ca", 0.1799, 0.6772, 0.6396], ["N", 0.2168, 0.1876, 0.8644], ["Ca", 0.414, 0.4281, 0.7094], ["O", 0.1476, 0.3043, 0.9637], ["Ca", 0.8693, 0.2175, 0.851], ["N", 0.027, 0.5339, 0.8849], ["N", 0.9599, 0.7026, 0.7534], ["Ca", 0.5035, 0.1087, 0.8222], ["O", 0.5266, 0.0544, 0.9609], ["O", 0.2168, 0.2156, 0.7158], ["O", 0.1642, 0.9989, 0.9157], ["O", 0.6438, 0.3232, 0.9614], ["N", 0.5677, 0.5254, 0.627], ["Ca", 0.141, 0.5279, 0.6963], ["Si", 0.7922, 0.6674, 0.7618], ["O", 0.3694, 0.5827, 0.6897], ["N", 0.8726, 0.0993, 0.777], ["O", 0.999, 0.615, 0.8312], ["O", 0.461, 0.1592, 0.6879], ["Si", 0.0256, 0.1764, 0.6354], ["N", 0.7813, 0.9962, 0.7245], ["Ca", 0.8597, 0.2737, 0.7308], ["Ca", 0.9462, 0.5242, 0.7879], ["Ca", 0.3581, 0.9979, 0.6539], ["N", 0.5607, 0.3189, 0.7357], ["O", 0.6799, 0.8485, 0.9611], ["Ca", 0.6894, 0.7168, 0.6546], ["O", 0.6948, 0.6093, 0.7323], ["N", 0.274, 0.7005, 0.8549], ["Si", 0.8466, 0.4639, 0.8865], ["N", 0.3751, 0.6927, 0.6237], ["Ca", 0.1279, 0.6148, 0.9346], ["O", 0.7752, 0.6002, 0.9636], ["Ca", 0.7667, 0.9025, 0.8152], ["Ca", 0.2288, 0.4706, 0.8754], ["Si", 0.0121, 0.1614, 0.9514], ["Ca", 0.0445, 0.8814, 0.7115], ["Si", 0.9113, 0.6894, 0.8482], ["O", 0.3549, 0.8907, 0.8101], ["N", 0.941, 0.4677, 0.9612], ["Ca", 0.2716, 0.4285, 0.8053], ["O", 0.9212, 0.7981, 0.6636], ["Si", 0.8005, 0.4763, 0.9526], ["O", 0.4898, 0.2575, 0.7904], ["Ca", 0.6488, 0.571, 0.9075], ["Si", 0.4893, 0.1464, 0.7201], ["Si", 0.388, 0.3238, 0.863], ["Si", 0.5242, 0.8376, 0.6339], ["Ca", 0.5112, 0.8495, 0.8777], ["O", 0.0404, 0.675, 0.7005], ["N", 0.7194, 0.5178, 0.7818], ["O", 0.0675, 0.7922, 0.865], ["O", 0.2996, 0.6423, 0.7977], ["Si", 0.4887, 0.1676, 0.9473], ["O", 0.1568, 0.8501, 0.9608], ["O", 0.5159, 0.978, 0.6244], ["O", 0.6685, 0.8506, 0.6203], ["N", 0.9136, 0.3653, 0.674], ["Si", 0.6817, 0.8453, 0.9279], ["O", 0.2945, 0.7629, 0.6795], ["Ca", 0.77, 0.0697, 0.6762], ["O", 0.4219, 0.4208, 0.8914], ["O", 0.8691, 0.1502, 0.9639], ["Si", 0.1098, 0.1796, 0.8376], ["N", 0.3317, 0.1452, 0.96], ["O", 0.0494, 0.1825, 0.6702], ["O", 0.9477, 0.0582, 0.8461], ["O", 0.1589, 0.024, 0.6723], ["O", 0.5267, 0.7997, 0.8319], ["O", 0.5197, 0.7096, 0.9194], ["O", 0.6867, 0.9727, 0.9102], ["O", 0.4552, 0.5096, 0.9574], ["Si", 0.052, 0.9171, 0.6446], ["Si", 0.9773, 0.6005, 0.7301], ["Ca", 0.2859, 0.2954, 0.927], ["O", 0.7868, 0.8128, 0.7691], ["Ca", 0.9761, 0.9913, 0.8932], ["N", 0.7512, 0.2839, 0.7739], ["O", 0.099, 0.3283, 0.8383], ["O", 0.0168, 0.1806, 0.9179], ["O", 0.7087, 0.1057, 0.8176], ["N", 0.503, 0.1857, 0.9133], ["Ca", 0.7503, 0.1779, 0.9288], ["Ca", 0.5312, 0.3235, 0.6499], ["Ca", 0.6273, 0.4859, 0.8283], ["O", 0.1725, 0.1837, 0.8063], ["Si", 0.7391, 0.1272, 0.7843], ["O", 0.7334, 0.3362, 0.628], ["N", 0.4717, 0.8131, 0.725], ["O", 0.2637, 0.5124, 0.921], ["N", 0.1373, 0.8483, 0.6276], ["N", 0.7898, 0.5596, 0.8678], ["Ca", 0.3556, 0.4886, 0.6417], ["O", 0.0201, 0.9997, 0.7459], ["O", 0.8395, 0.751, 0.8289], ["Si", 0.6295, 0.3418, 0.7717], ["O", 0.3286, 0.3133, 0.669], ["Si", 0.8799, 0.3375, 0.6396], ["N", 0.0094, 0.0208, 0.6252], ["Si", 0.433, 0.759, 0.6914], ["Si", 0.3659, 0.7584, 0.8232], ["O", 0.1598, 0.3139, 0.6219], ["O", 0.0535, 0.515, 0.7412], ["O", 0.6447, 0.4854, 0.6862]]}, "structure_after_r2scan": {"lattice_angstrom": [[9.567, 5.524, 0.0], [-9.567, 5.524, 0.0], [0.0, 0.0, 47.928]], "sites_fractional": [["Ga", 0.0026, 0.4975, 0.5834], ["Ga", 0.1647, 0.8401, 0.5879], ["Ga", 0.0022, 0.0016, 0.5849], ["Ga", 0.1684, 0.3303, 0.5826], ["Ga", 0.3413, 0.6702, 0.5854], ["Ga", 0.3406, 0.1661, 0.5868], ["Ga", 0.5126, 0.5021, 0.5893], ["Ga", 0.6697, 0.8367, 0.5831], ["Ga", 0.4999, 0.9985, 0.5857], ["Ga", 0.6723, 0.3322, 0.5885], ["Ga", 0.8324, 0.666, 0.579], ["Ga", 0.8346, 0.1641, 0.5869], ["N", 0.1681, 0.6702, 0.5735], ["N", 0.3338, 0.9963, 0.5721], ["N", 0.1726, 0.1646, 0.5715], ["N", 0.3386, 0.4991, 0.573], ["N", 0.5037, 0.8364, 0.5704], ["N", 0.5092, 0.3347, 0.5731], ["N", 0.6686, 0.6696, 0.5709], ["N", 0.8373, 0.0033, 0.5714], ["N", 0.6695, 0.1666, 0.5736], ["N", 0.8343, 0.4988, 0.5723], ["N", 0.9993, 0.8343, 0.5714], ["N", 0.9999, 0.3306, 0.571], ["Ga", 0.1679, 0.6685, 0.5321], ["Ga", 0.3336, 0.9997, 0.5318], ["Ga", 0.1685, 0.1663, 0.5312], ["Ga", 0.3351, 0.5003, 0.532], ["Ga", 0.4999, 0.8342, 0.5307], ["Ga", 0.5012, 0.3336, 0.5325], ["Ga", 0.6647, 0.6664, 0.5304], ["Ga", 0.834, 0.0012, 0.5311], ["Ga", 0.6668, 0.1666, 0.5322], ["Ga", 0.8324, 0.4977, 0.5307], ["Ga", 0.0016, 0.835, 0.5306], ["Ga", 0.9996, 0.3321, 0.5308], ["N", 0.0, 0.5, 0.5179], ["N", 0.1667, 0.8333, 0.5179], ["N", 0.0, 0.0, 0.5179], ["N", 0.1667, 0.3333, 0.5179], ["N", 0.3333, 0.6667, 0.5179], ["N", 0.3333, 0.1667, 0.5179], ["N", 0.5, 0.5, 0.5179], ["N", 0.6667, 0.8333, 0.5179], ["N", 0.5, 0.0, 0.5179], ["N", 0.6667, 0.3333, 0.5179], ["N", 0.8333, 0.6667, 0.5179], ["N", 0.8333, 0.1667, 0.5179], ["Ga", 0.0, 0.5, 0.477], ["Ga", 0.1667, 0.8333, 0.477], ["Ga", 0.0, 0.0, 0.477], ["Ga", 0.1667, 0.3333, 0.477], ["Ga", 0.3333, 0.6667, 0.477], ["Ga", 0.3333, 0.1667, 0.477], ["Ga", 0.5, 0.5, 0.477], ["Ga", 0.6667, 0.8333, 0.477], ["Ga", 0.5, 0.0, 0.477], ["Ga", 0.6667, 0.3333, 0.477], ["Ga", 0.8333, 0.6667, 0.477], ["Ga", 0.8333, 0.1667, 0.477], ["N", 0.1667, 0.6667, 0.4637], ["N", 0.3333, 1.0, 0.4637], ["N", 0.1667, 0.1667, 0.4637], ["N", 0.3333, 0.5, 0.4637], ["N", 0.5, 0.8333, 0.4637], ["N", 0.5, 0.3333, 0.4637], ["N", 0.6667, 0.6667, 0.4637], ["N", 0.8333, 1.0, 0.4637], ["N", 0.6667, 0.1667, 0.4637], ["N", 0.8333, 0.5, 0.4637], ["N", 0.0, 0.8333, 0.4637], ["N", 1.0, 0.3333, 0.4637], ["Ga", 0.1667, 0.6667, 0.4228], ["Ga", 0.3333, 1.0, 0.4228], ["Ga", 0.1667, 0.1667, 0.4228], ["Ga", 0.3333, 0.5, 0.4228], ["Ga", 0.5, 0.8333, 0.4228], ["Ga", 0.5, 0.3333, 0.4228], ["Ga", 0.6667, 0.6667, 0.4228], ["Ga", 0.8333, 1.0, 0.4228], ["Ga", 0.6667, 0.1667, 0.4228], ["Ga", 0.8333, 0.5, 0.4228], ["Ga", 0.0, 0.8333, 0.4228], ["Ga", 1.0, 0.3333, 0.4228], ["N", 0.0, 0.5, 0.4095], ["N", 0.1667, 0.8333, 0.4095], ["N", 0.0, 0.0, 0.4095], ["N", 0.1667, 0.3333, 0.4095], ["N", 0.3333, 0.6667, 0.4095], ["N", 0.3333, 0.1667, 0.4095], ["N", 0.5, 0.5, 0.4095], ["N", 0.6667, 0.8333, 0.4095], ["N", 0.5, 0.0, 0.4095], ["N", 0.6667, 0.3333, 0.4095], ["N", 0.8333, 0.6667, 0.4095], ["N", 0.8333, 0.1667, 0.4095], ["Ga", 0.0, 0.5, 0.3687], ["Ga", 0.1667, 0.8333, 0.3687], ["Ga", 0.0, 0.0, 0.3687], ["Ga", 0.1667, 0.3333, 0.3687], ["Ga", 0.3333, 0.6667, 0.3687], ["Ga", 0.3333, 0.1667, 0.3687], ["Ga", 0.5, 0.5, 0.3687], ["Ga", 0.6667, 0.8333, 0.3687], ["Ga", 0.5, 0.0, 0.3687], ["Ga", 0.6667, 0.3333, 0.3687], ["Ga", 0.8333, 0.6667, 0.3687], ["Ga", 0.8333, 0.1667, 0.3687], ["N", 0.1667, 0.6667, 0.3553], ["N", 0.3333, 1.0, 0.3553], ["N", 0.1667, 0.1667, 0.3553], ["N", 0.3333, 0.5, 0.3553], ["N", 0.5, 0.8333, 0.3553], ["N", 0.5, 0.3333, 0.3553], ["N", 0.6667, 0.6667, 0.3553], ["N", 0.8333, 1.0, 0.3553], ["N", 0.6667, 0.1667, 0.3553], ["N", 0.8333, 0.5, 0.3553], ["N", 0.0, 0.8333, 0.3553], ["N", 1.0, 0.3333, 0.3553], ["H", 0.3333, 1.0, 0.334], ["H", 0.1667, 0.1667, 0.334], ["H", 0.3333, 0.5, 0.334], ["H", 0.5, 0.8333, 0.334], ["H", 0.6667, 0.6667, 0.334], ["H", 0.6667, 0.1667, 0.334], ["H", 0.8333, 0.5, 0.334], ["H", 0.0, 0.8333, 0.334], ["H", 1.0, 0.3333, 0.334], ["Ga", 0.9879, 0.4917, 0.9989], ["Ga", 0.1622, 0.8318, 0.9999], ["Ga", 0.9985, 0.9969, 0.0004], ["Ga", 0.1636, 0.3307, 0.0017], ["Ga", 0.3307, 0.6692, 0.0009], ["Ga", 0.3275, 0.1647, 0.0001], ["Ga", 0.4936, 0.5032, 0.997], ["Ga", 0.6669, 0.8369, 0.9991], ["Ga", 0.4994, 0.0037, 0.9985], ["Ga", 0.6609, 0.3308, 0.0028], ["Ga", 0.8237, 0.661, 0.0006], ["Ga", 0.8364, 0.1656, 0.0015], ["N", 0.1598, 0.6634, 0.0122], ["N", 0.3316, 0.9981, 0.0134], ["N", 0.1652, 0.1649, 0.0149], ["N", 0.3304, 0.5011, 0.013], ["N", 0.4995, 0.8377, 0.0124], ["N", 0.4945, 0.3363, 0.0122], ["N", 0.6585, 0.6662, 0.0125], ["N", 0.8326, 0.9972, 0.0142], ["N", 0.6678, 0.1664, 0.0133], ["N", 0.8261, 0.497, 0.015], ["N", 0.9932, 0.8274, 0.0132], ["N", 0.9989, 0.3339, 0.0144], ["Ga", 0.1652, 0.666, 0.0535], ["Ga", 0.3334, 0.9997, 0.0539], ["Ga", 0.1666, 0.1663, 0.0547], ["Ga", 0.3334, 0.5, 0.0539], ["Ga", 0.5006, 0.8348, 0.0536], ["Ga", 0.4984, 0.3344, 0.0538], ["Ga", 0.6651, 0.6664, 0.0535], ["Ga", 0.8335, 0.9992, 0.0544], ["Ga", 0.6669, 0.1661, 0.0543], ["Ga", 0.8332, 0.5001, 0.0548], ["Ga", 0.999, 0.8326, 0.054], ["Ga", 0.0, 0.334, 0.0545], ["N", 0.0, 0.5, 0.0675], ["N", 0.1667, 0.8333, 0.0675], ["N", 0.0, 0.0, 0.0675], ["N", 0.1667, 0.3333, 0.0675], ["N", 0.3333, 0.6667, 0.0675], ["N", 0.3333, 0.1667, 0.0675], ["N", 0.5, 0.5, 0.0675], ["N", 0.6667, 0.8333, 0.0675], ["N", 0.5, 0.0, 0.0675], ["N", 0.6667, 0.3333, 0.0675], ["N", 0.8333, 0.6667, 0.0675], ["N", 0.8333, 0.1667, 0.0675], ["Ga", 0.0, 0.5, 0.1084], ["Ga", 0.1667, 0.8333, 0.1084], ["Ga", 0.0, 0.0, 0.1084], ["Ga", 0.1667, 0.3333, 0.1084], ["Ga", 0.3333, 0.6667, 0.1084], ["Ga", 0.3333, 0.1667, 0.1084], ["Ga", 0.5, 0.5, 0.1084], ["Ga", 0.6667, 0.8333, 0.1084], ["Ga", 0.5, 0.0, 0.1084], ["Ga", 0.6667, 0.3333, 0.1084], ["Ga", 0.8333, 0.6667, 0.1084], ["Ga", 0.8333, 0.1667, 0.1084], ["N", 0.1667, 0.6667, 0.1217], ["N", 0.3333, 1.0, 0.1217], ["N", 0.1667, 0.1667, 0.1217], ["N", 0.3333, 0.5, 0.1217], ["N", 0.5, 0.8333, 0.1217], ["N", 0.5, 0.3333, 0.1217], ["N", 0.6667, 0.6667, 0.1217], ["N", 0.8333, 1.0, 0.1217], ["N", 0.6667, 0.1667, 0.1217], ["N", 0.8333, 0.5, 0.1217], ["N", 0.0, 0.8333, 0.1217], ["N", 1.0, 0.3333, 0.1217], ["Ga", 0.1667, 0.6667, 0.1626], ["Ga", 0.3333, 1.0, 0.1626], ["Ga", 0.1667, 0.1667, 0.1626], ["Ga", 0.3333, 0.5, 0.1626], ["Ga", 0.5, 0.8333, 0.1626], ["Ga", 0.5, 0.3333, 0.1626], ["Ga", 0.6667, 0.6667, 0.1626], ["Ga", 0.8333, 1.0, 0.1626], ["Ga", 0.6667, 0.1667, 0.1626], ["Ga", 0.8333, 0.5, 0.1626], ["Ga", 0.0, 0.8333, 0.1626], ["Ga", 1.0, 0.3333, 0.1626], ["N", 0.0, 0.5, 0.1759], ["N", 0.1667, 0.8333, 0.1759], ["N", 0.0, 0.0, 0.1759], ["N", 0.1667, 0.3333, 0.1759], ["N", 0.3333, 0.6667, 0.1759], ["N", 0.3333, 0.1667, 0.1759], ["N", 0.5, 0.5, 0.1759], ["N", 0.6667, 0.8333, 0.1759], ["N", 0.5, 0.0, 0.1759], ["N", 0.6667, 0.3333, 0.1759], ["N", 0.8333, 0.6667, 0.1759], ["N", 0.8333, 0.1667, 0.1759], ["Ga", 0.0, 0.5, 0.2168], ["Ga", 0.1667, 0.8333, 0.2168], ["Ga", 0.0, 0.0, 0.2168], ["Ga", 0.1667, 0.3333, 0.2168], ["Ga", 0.3333, 0.6667, 0.2168], ["Ga", 0.3333, 0.1667, 0.2168], ["Ga", 0.5, 0.5, 0.2168], ["Ga", 0.6667, 0.8333, 0.2168], ["Ga", 0.5, 0.0, 0.2168], ["Ga", 0.6667, 0.3333, 0.2168], ["Ga", 0.8333, 0.6667, 0.2168], ["Ga", 0.8333, 0.1667, 0.2168], ["N", 0.1667, 0.6667, 0.2301], ["N", 0.3333, 1.0, 0.2301], ["N", 0.1667, 0.1667, 0.2301], ["N", 0.3333, 0.5, 0.2301], ["N", 0.5, 0.8333, 0.2301], ["N", 0.5, 0.3333, 0.2301], ["N", 0.6667, 0.6667, 0.2301], ["N", 0.8333, 1.0, 0.2301], ["N", 0.6667, 0.1667, 0.2301], ["N", 0.8333, 0.5, 0.2301], ["N", 0.0, 0.8333, 0.2301], ["N", 1.0, 0.3333, 0.2301], ["H", 0.3333, 1.0, 0.2514], ["H", 0.1667, 0.1667, 0.2514], ["H", 0.3333, 0.5, 0.2514], ["H", 0.5, 0.8333, 0.2514], ["H", 0.6667, 0.6667, 0.2514], ["H", 0.6667, 0.1667, 0.2514], ["H", 0.8333, 0.5, 0.2514], ["H", 0.0, 0.8333, 0.2514], ["H", 1.0, 0.3333, 0.2514], ["Si", 0.5695, 0.2116, 0.8814], ["O", 0.8053, 0.4655, 0.7195], ["O", 0.5836, 0.9859, 0.7679], ["O", 0.3294, 0.026, 0.7385], ["Ca", 0.3403, 0.8246, 0.7662], ["O", 0.9895, 0.478, 0.6222], ["Ca", 0.8507, 0.553, 0.6695], ["O", 0.5965, 0.1014, 0.7201], ["N", 0.5019, 0.2765, 0.8569], ["Si", 0.8558, 0.9809, 0.7529], ["Ca", 0.2227, 0.124, 0.7683], ["Si", 0.6567, 0.4615, 0.7186], ["Si", 0.1729, 0.1699, 0.6815], ["O", 0.3727, 0.1529, 0.623], ["Si", 0.3908, 0.5998, 0.9415], ["O", 0.7896, 0.4868, 0.9188], ["N", 0.7497, 0.2904, 0.8822], ["O", 0.3346, 0.678, 0.9621], ["Si", 0.1658, 0.9959, 0.9495], ["Ca", 0.2757, 0.0142, 0.8773], ["Si", 0.5999, 0.958, 0.7334], ["O", 0.5017, 0.0476, 0.8692], ["N", 0.8671, 0.1838, 0.6275], ["N", 0.5544, 0.838, 0.6692], ["N", 0.0313, 0.0208, 0.9612], ["O", 0.3937, 0.4383, 0.8384], ["Si", 0.1022, 0.6597, 0.8602], ["O", 0.7779, 0.8032, 0.9124], ["Ca", 0.1645, 0.6692, 0.6404], ["N", 0.2104, 0.1864, 0.8655], ["Ca", 0.3902, 0.4112, 0.7085], ["O", 0.1457, 0.3029, 0.9637], ["Ca", 0.8554, 0.2099, 0.8519], ["N", 0.0223, 0.5384, 0.8857], ["N", 0.9407, 0.6957, 0.7552], ["Ca", 0.4978, 0.1127, 0.822], ["O", 0.5241, 0.0565, 0.9606], ["O", 0.1965, 0.1967, 0.7146], ["O", 0.1624, 0.997, 0.9159], ["O", 0.6421, 0.3247, 0.9615], ["N", 0.5506, 0.5181, 0.6271], ["Ca", 0.1267, 0.5283, 0.6981], ["Si", 0.7727, 0.6627, 0.7621], ["O", 0.3529, 0.5761, 0.6909], ["N", 0.8592, 0.0977, 0.7766], ["O", 0.9939, 0.613, 0.8315], ["O", 0.4382, 0.1518, 0.6881], ["Si", 0.0126, 0.1689, 0.6346], ["N", 0.7653, 0.9964, 0.7244], ["Ca", 0.8358, 0.2687, 0.7305], ["Ca", 0.9173, 0.5141, 0.7886], ["Ca", 0.3461, 0.9919, 0.6534], ["N", 0.5393, 0.3119, 0.7357], ["O", 0.6736, 0.849, 0.9613], ["Ca", 0.6714, 0.7051, 0.6551], ["O", 0.6749, 0.604, 0.7329], ["N", 0.2694, 0.7028, 0.8561], ["Si", 0.8419, 0.4673, 0.8867], ["N", 0.3633, 0.6899, 0.6241], ["Ca", 0.1241, 0.6142, 0.9343], ["O", 0.7748, 0.6024, 0.9639], ["Ca", 0.7607, 0.9033, 0.8152], ["Ca", 0.2241, 0.4731, 0.8759], ["Si", 0.01, 0.1604, 0.9514], ["Ca", 0.0935, 0.9043, 0.7173], ["Si", 0.9057, 0.6888, 0.8475], ["O", 0.3506, 0.8916, 0.8117], ["N", 0.9383, 0.4679, 0.961], ["Ca", 0.2481, 0.4248, 0.8063], ["O", 0.9006, 0.7779, 0.6587], ["Si", 0.7984, 0.4782, 0.9525], ["O", 0.4616, 0.2432, 0.7892], ["Ca", 0.6425, 0.5712, 0.9074], ["Si", 0.4664, 0.1397, 0.7203], ["Si", 0.38, 0.3243, 0.8628], ["Si", 0.5132, 0.8333, 0.6345], ["Ca", 0.507, 0.855, 0.8785], ["O", 0.0295, 0.6762, 0.7025], ["N", 0.6948, 0.5096, 0.782], ["O", 0.0613, 0.7946, 0.8643], ["O", 0.2983, 0.6443, 0.799], ["Si", 0.4856, 0.1702, 0.9472], ["O", 0.1555, 0.8503, 0.9611], ["O", 0.5083, 0.9752, 0.6247], ["O", 0.6582, 0.8461, 0.6212], ["N", 0.907, 0.3691, 0.674], ["Si", 0.6757, 0.8463, 0.9281], ["O", 0.2806, 0.7586, 0.68], ["Ca", 0.7638, 0.0571, 0.6754], ["O", 0.4164, 0.4237, 0.8909], ["O", 0.8672, 0.1505, 0.9638], ["Si", 0.0994, 0.1773, 0.8395], ["N", 0.3284, 0.145, 0.9602], ["O", 0.0303, 0.1693, 0.6694], ["O", 0.9384, 0.0536, 0.8477], ["O", 0.138, 0.0085, 0.672], ["O", 0.5227, 0.8, 0.8334], ["O", 0.5136, 0.7107, 0.9194], ["O", 0.6819, 0.9754, 0.9107], ["O", 0.4536, 0.5104, 0.9573], ["Si", 0.0374, 0.9054, 0.6434], ["Si", 0.9581, 0.597, 0.7313], ["Ca", 0.2817, 0.2919, 0.926], ["O", 0.7686, 0.8091, 0.7691], ["Ca", 0.9725, 0.9874, 0.8937], ["N", 0.7276, 0.2766, 0.7747], ["O", 0.0862, 0.3242, 0.8405], ["O", 0.0153, 0.1789, 0.918], ["O", 0.6992, 0.102, 0.818], ["N", 0.4971, 0.193, 0.9134], ["Ca", 0.7492, 0.1827, 0.9289], ["Ca", 0.5185, 0.3189, 0.6496], ["Ca", 0.6179, 0.499, 0.8291], ["O", 0.1568, 0.1813, 0.8079], ["Si", 0.7246, 0.1228, 0.7844], ["O", 0.7243, 0.3341, 0.6281], ["N", 0.4543, 0.8091, 0.7257], ["O", 0.258, 0.5092, 0.9216], ["N", 0.1325, 0.8453, 0.6268], ["N", 0.7846, 0.5626, 0.8679], ["Ca", 0.3391, 0.4825, 0.6419], ["O", 0.0059, 0.9937, 0.7471], ["O", 0.8325, 0.7465, 0.8274], ["Si", 0.6051, 0.3335, 0.7717], ["O", 0.3073, 0.3013, 0.668], ["Si", 0.8713, 0.3358, 0.6396], ["N", 0.0002, 0.0153, 0.6245], ["Si", 0.4181, 0.7531, 0.6921], ["Si", 0.3626, 0.76, 0.8246], ["O", 0.1476, 0.3069, 0.6215], ["O", 0.0284, 0.5049, 0.7423], ["O", 0.6212, 0.4778, 0.6867]]}, "definitions": "The barrier for holes is the channel's valence edge less the insulator's, and that for electrons is the insulator's conduction edge less the channel's. By our own rule, the glass's valence edge passes over one filled level for every 20 anions, which in oxides usually puts it 0.2 to 0.7 eV under the highest, and with nitrogen can put it further. Its conduction edge passes over up to as many empty levels that are spread over fewer than ten atoms.", "run_times": ["r²SCAN and HSE06 on the channel's crystal (4 atoms): 11 s on 16 vCPUs (Intel Xeon).", "melt, quench and vibrations of the glass with PET-MAD, 6 runs (120 atoms): 1,123 to 2,894 s each on 4 vCPUs (AMD EPYC, Intel Xeon).", "r²SCAN relaxation of the glass in the DFT code, 6 runs (120 atoms): 176 to 477 s each on 16 vCPUs (Intel Xeon).", "levels of the glass in the DFT code, once with HSE06 and twice with dielectric-dependent PBE0, 6 runs (120 atoms): 323 to 515 s each on 16 vCPUs (Intel Xeon).", "melt and quench of the insulator on the channel with PET-MAD, 10 runs (300 atoms): 971 to 1,404 s each on 16 vCPUs (AMD EPYC, Intel Xeon).", "r²SCAN relaxation of the stack in the DFT code, 10 runs (390 atoms): 422 to 1,479 s each on 16 vCPUs (Intel Xeon)."]}